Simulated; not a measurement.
{"formula": "K2ThGe2O6", "space_group": "C2/m", "property": "relaxed structure and formation energy", "method": {"name": "r²SCAN", "program": "our DFT code", "known_error": "On oxides and halides in our tests, it missed measured formation enthalpies by 0.07 eV per atom and volumes by 1% on average. Its competing phases and elements may have used any of our builds. Put on one zero, their energies agreed within 0.13 meV per atom in nine of ten, but about one magnetic run in fifty ended in another state."}, "notes": ["A learned potential took the relaxation's first steps, and DFT finished it. No distortion of lower symmetry was looked for, except any that an order of spins or orbitals brings, so the crystal may be unstable against one.", "The values with spin–orbit coupling rest on a further run, with no atom moved. All the others leave it out. In our tests on ThN and ThTe, the coupling raised the formation energy by 0.01 eV per atom in our DFT code, but by 0.06 and 0.03 in VASP.", "The hull is built from a list of measured and predicted phases of these elements, in the same method. Most of those were relaxed by a learned potential and then loosely by DFT, which in a few left the potential's cell as it was.", "In our tests the cohesive energies of Th to Cm missed by up to 1 eV per atom.", "A label such as O1 counts that element's sites, in the structure's order.", "The formation energy is relative to bcc K, fcc Th, diamond Ge and O₂ molecules.", "Our list of phases has no other structure of this formula, so none was compared.", "Thorium has no stable isotope, so this crystal is radioactive.", "The gap in r²SCAN is typically 20 to 30% too narrow, by our tests."], "values": {"formation_energy_eV_per_atom": -2.432, "energy_above_hull_meV_per_atom": 32, "cohesive_energy_eV_per_atom": 5.38, "band_gap_eV": 4.49, "gap_is_direct": false, "least_direct_gap_eV": 4.67, "density_g_per_cm3": 4.88, "volume_Å3_per_atom": 17.06, "magnetic_order": "none", "formation_energy_with_spin_orbit_eV_per_atom": -2.433, "band_gap_with_spin_orbit_eV": 4.46, "least_direct_gap_with_spin_orbit_eV": 4.64, "dimensions_of_bonding": 3, "is_polar": false, "nearest_neighbours_Å": {"Ge–O": 1.76, "Th–O": 2.3, "K–O": 2.81}, "neighbours": {"K": "9 O at 2.81 to 3.26 Å", "Th": "6 O (2 at 2.30 and 4 at 2.31 Å) [ThO₆ octahedron]", "Ge": "3 O (1 at 1.76 and 2 at 1.77 Å) and 1 Ge at 2.41 Å [GeO₃, with angles of 109 and 110°]", "O1": "1 Ge at 1.76 Å, 1 Th at 2.30 Å and 3 K (1 at 2.93 and 2 at 3.26 Å)", "O2": "1 Ge at 1.77 Å, 1 Th at 2.31 Å and 3 K (1 at 2.81, 1 at 3.01 and 1 at 3.20 Å)"}, "shortest_distances_of_other_pairs_Å": {"K–Ge": 3.38, "K–K": 3.61, "K–Th": 3.85, "Th–Ge": 3.89}, "lowest_mixture_of_other_formulas": [{"formula": "K2GeO3", "space_group": "Cmce", "share_of_atoms": 0.409, "formation_energy_eV_per_atom": -1.932, "structure_is_by_analogy": true}, {"formula": "K2Ge4O7", "space_group": "P-3m1", "share_of_atoms": 0.295, "formation_energy_eV_per_atom": -1.793, "structure_is_by_analogy": true}, {"formula": "ThO2", "space_group": "Fm-3m", "share_of_atoms": 0.273, "formation_energy_eV_per_atom": -4.194, "structure_is_from": "the Materials Project"}, {"formula": "Ge", "share_of_atoms": 0.023}], "energy_above_that_mixture_meV_per_atom": 32}, "structure": {"cell": {"a": 10.286, "b": 6.067, "c": 7.142, "beta": 122.63}, "sites": [["K", "4i", 0.2074, 0, 0.6838], ["Th", "2a", 0, 0, 0], ["Ge", "4i", 0.4609, 0, 0.3077], ["O", "4i", 0.2585, 0, 0.1291], ["O", "8j", 0.0388, 0.2628, 0.2597]], "relaxed_in": "r²SCAN", "before_relaxation": {"source": "a calculated one from the Alexandria database", "space_group": "C2/m", "cell": {"a": 10.413, "b": 6.135, "c": 7.209, "beta": 122.28}, "sites": [["K", "4i", 0.2105, 0, 0.6855], ["Th", "2a", 0, 0, 0], ["Ge", "4i", 0.4582, 0, 0.306], ["O", "4i", 0.2562, 0, 0.1348], ["O", "8j", 0.0341, 0.2622, 0.2546]]}}, "notes_on_the_results": {"notes": ["Through its 6 O, Th shares corners with 6 Ge. Through its 3 O, Ge shares corners with 3 Th. That count leaves out K.", "No moments survive from a start with parallel spins.", "The band gap is indirect, from the zone-boundary point k = (0.5, 0.5, 0) to a point near k = (0.02, 0, 0.26). The least direct gap lies at the zone-boundary point k = (1, 0, −0.5). Here k is in the reciprocal axes of the conventional cell."]}, "run_times": {"relaxation_and_ground_state": ["The learned potential PET-MAD, first guess at the structure, which DFT may not use (11 atoms): 12 s on 4 vCPUs (AMD EPYC).", "Our DFT code, r²SCAN single point, 3 runs (11 atoms): from 13 s (36 k-points) to 26 s (216 k-points) on 4 vCPUs, summing to 54 s.", "Our DFT code, r²SCAN relaxation (11 atoms, 60 k-points, 5 steps): 27 s on 4 vCPUs (AMD EPYC).", "Our DFT code, r²SCAN single point with band energies, 2 runs (11 atoms, 60 k-points): 10 s (bands at 23 k-points) and 35 s (bands at 87 k-points) on 4 vCPUs.", "Our DFT code, r²SCAN+SOC single point with band energies (11 atoms, 36 k-points, bands at 10 k-points): 5 s on 16 vCPUs (AMD EPYC).", "Together these used 11 vCPU-minutes."]}}